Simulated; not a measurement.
{"formula": "SrB2C2", "space_group": "I4/mcm", "property": "band gap", "method": {"name": "HSE06, without phonons or spin–orbit coupling, but for the values that name the coupling", "program": "dft"}, "notes": ["HSE06's band edges were sought on its k-mesh, at points where the ground state's bands lie at or near their edges, and where its own levels pointed to a narrower gap. So a place that symmetry doesn't fix is usually taken from those bands, and is only rough.", "Coordinates of k are in the reciprocal axes of the conventional cell."], "values": {"band_gap_eV": 0.86, "gap_type": "indirect", "valence_top_at": "near k = (0.27, 0.25, 0)", "conduction_bottom_at": "near k = (0, 0, 0.9)", "least_direct_gap_eV": 1.41, "least_direct_gap_at": "near k = (0, 0, 0.9)", "band_gap_with_spin_orbit_eV": 0.85}, "structure": {"cell": {"a": 5.395, "c": 8.146}, "sites": [["Sr", "4a", 0, 0, 0.25], ["B", "8h", 0.1396, 0.6396, 0], ["C", "8h", 0.3416, 0.8416, 0]], "relaxed_in": "r²SCAN", "starting_structure": "a calculated one, made by putting other elements into a structure from the Materials Project or the Crystallography Open Database and relaxing it with the learned potential PET-OMat"}, "ground_state": {"method": "r²SCAN", "program": "dft", "energy_above_hull_meV_per_atom": 0, "band_gap_eV": 0.56, "magnetic_order": "none"}, "notes_on_the_results": {"notes": ["The gap with spin–orbit coupling is HSE06's, less the 0.01 eV that the coupling takes from the gap in r²SCAN on this structure."], "on_the_method": {"known_error": "In our tests on 27 semiconductors to which it gave under 1 eV, HSE06 missed the measured gap by 0.2 eV on average."}}, "run_times": {"this_property": ["HSE06 single point with band energies (10 atoms, 5×5×5 k-mesh, bands at 8 k-points): 18 s on 16 vCPUs (AMD EPYC).", "r²SCAN+SOC single point with band energies (10 atoms, 5×5×5 k-mesh, with a search for the band edges over many further k-points): 8 s on 16 vCPUs (AMD EPYC).", "Together these used 6.9 vCPU-minutes.", "Of these, the runs added for a study of the band edges with spin–orbit coupling (methods run: r²SCAN+SOC) used 2.1 vCPU-minutes.", "A calculation may also rest on runs that weren't added for it."]}}